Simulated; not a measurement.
{"material": "amorphous Si₅₉B₃₂Al₉ oxynitride with 6% N", "nominal_atomic_percent": {"Al": 3.28, "B": 11.67, "N": 3.81, "O": 59.73, "Si": 21.51}, "how_its_cells_were_made": "The learned potential PET-MAD-S 1.6 cooled 6 melts of about 99 atoms (starting temperature 4100 to 4500 K) at 110 to 120 K/ps, with its pressure corrected to DFT's, to 45% of their starting temperature, and then to 300 K in a few ps. VASP, in r²SCAN+rVV10 without spin, then relaxed each glass's atoms and volume at 0 K. Springs kept the hot anions from pairing. So fast a quench leaves more disorder than a real glass has, and the composition may really crystallise or unmix.", "cell": "Number 4 of 6. One cell's values scatter about the glass's.", "atoms_in_the_cell": {"Al": 4, "B": 12, "N": 4, "O": 60, "Si": 21}, "structure": {"method": "A learned potential's quench, last relaxed in r²SCAN+rVV10 by our DFT code.", "cubic_cell_side_angstrom": 11.247, "positions_angstrom": {"Al": [[3.44, 6.57, 10.09], [5.2, 7.57, 3.98], [6.4, 10.69, 9.42], [9.38, 1.66, 1.66]], "B": [[4.8, 5.3, 6.14], [9.35, 8.72, 4.92], [10.16, 1.59, 7.58], [0.28, 2.94, 9.35], [4.78, 10.62, 11.13], [5.49, 5.47, 8.44], [2.6, 0.23, 3.66], [1.34, 4.48, 9.97], [0.26, 9.1, 0.61], [9.85, 3.74, 3.56], [2.55, 2.27, 10.67], [1.08, 11.19, 5.64]], "N": [[11.18, 4.35, 9.55], [1.62, 3.01, 9.9], [8.9, 9.6, 3.86], [6.71, 4.71, 8.49]], "O": [[6.84, 10.94, 5.26], [3.27, 7.77, 8.85], [8.53, 9.77, 1.18], [4.75, 11.14, 9.9], [2.13, 1.16, 0.13], [10.94, 9.1, 1.87], [5.16, 6.07, 7.18], [3.01, 6.27, 2.7], [8.58, 4.8, 10.44], [2.46, 8.51, 6.44], [2.17, 10.6, 4.84], [11.02, 8.29, 10.87], [6.11, 10.1, 0.14], [8.15, 5.84, 6.19], [9.36, 4.9, 4.07], [7.69, 2.42, 9.63], [7.62, 0.99, 0.93], [6.58, 10.52, 2.74], [9.53, 0.38, 7.5], [3.44, 3.75, 3.68], [2.03, 5.55, 10.27], [1.76, 5.51, 4.73], [0.73, 7.9, 8.32], [3.55, 1.13, 3.87], [4.75, 5.6, 9.52], [3.84, 2.74, 10.78], [4.76, 3.94, 6.23], [9.2, 4.35, 7.98], [9.63, 7.43, 4.63], [6.26, 3.74, 11.2], [4.36, 10.4, 6.17], [10.84, 5.72, 6.17], [11.02, 3.21, 4.12], [1.32, 9.91, 0.32], [0.98, 1.23, 5.31], [2.07, 6.0, 7.23], [1.99, 11.17, 2.52], [0.4, 10.45, 6.53], [4.87, 2.42, 1.86], [7.34, 3.35, 6.23], [10.13, 2.34, 6.43], [10.08, 9.43, 8.68], [1.18, 3.62, 6.38], [5.46, 6.9, 2.43], [10.04, 0.29, 2.44], [5.57, 1.41, 6.74], [6.57, 8.44, 4.54], [9.74, 1.73, 11.2], [3.81, 7.33, 0.35], [4.43, 5.94, 4.9], [6.4, 10.31, 7.78], [3.85, 10.53, 0.85], [7.99, 11.16, 9.87], [3.85, 8.66, 4.2], [4.29, 4.86, 1.1], [5.72, 2.49, 4.32], [9.41, 9.18, 6.21], [10.89, 1.92, 8.68], [9.25, 3.11, 2.54], [9.81, 6.75, 9.17]], "Si": [[9.73, 5.13, 9.32], [9.5, 5.97, 5.28], [7.82, 4.58, 7.19], [4.81, 3.45, 0.58], [4.4, 2.46, 3.4], [9.66, 9.97, 2.37], [7.19, 10.64, 1.25], [10.14, 10.16, 7.25], [3.31, 9.42, 5.46], [2.18, 7.56, 7.74], [4.2, 6.41, 1.57], [0.19, 2.64, 5.55], [3.13, 5.31, 3.95], [5.87, 2.76, 5.92], [7.2, 9.85, 4.11], [2.31, 11.03, 0.91], [7.26, 3.97, 9.97], [5.82, 11.05, 6.5], [1.12, 5.23, 6.18], [10.73, 8.07, 9.3], [8.34, 1.28, 10.58]]}}, "density": {"method": "The volume that VASP's r²SCAN+rVV10 gave after the learned potential's quench.", "known_error": "It was 4% from the measured density (root mean square) in 45 oxide glasses and dense films.", "g_per_cm3": 2.15}, "thermal_conductivity": {"method": "Calculated by the harmonic theory of Allen and Feldman, in r²SCAN+rVV10 without spin, by our plane-wave PAW DFT code. That relaxed the cell's atoms again at its volume, to 0.003 eV/Å, and found its force constants by perturbation theory, at 500 eV and Γ. They were interpolated to 4×4×4 wavevectors, with the long-ranged forces of the Born charges. A mode's diffusivity sums its couplings to the others by the heat flux, and we gave that sum's delta function a Gaussian's standard deviation of 1.7 meV, which is four spacings of the lower half of the modes. The modes have Bose–Einstein statistics, and the structure is frozen at every temperature. Anharmonicity, the long free paths of sound waves, any electrons' heat and a film's interfaces are left out.", "known_error": "It usually reads low, and it failed its check on films. For about 55 bulk oxide glasses at room temperature, it gave a median 0.8 of the measured value, and 0.65 to 1.1 for eight in ten. About a quarter of those were measured as diffusivities, which we multiplied by our own heat capacities. For 19 oxide and nitride films the median was 0.8 too, but that range was 0.5 to 1.6, and it predicted the changes between one laboratory's films no better than assuming none. In–Zn and In–Ga–Zn oxides read 0.45 to 0.75, and no oxide of Hf or Zr could be checked. Other temperatures are nearly unchecked, and the cold values can be much lower still, as Si₃N₄'s was at 100 K.", "at_300_k_w_per_m_k": 0.799, "along_x_y_and_z_at_300_k_w_per_m_k": [0.707, 0.794, 0.895], "by_temperature_w_per_m_k": {"100 K": 0.387, "150 K": 0.541, "200 K": 0.653, "250 K": 0.735, "300 K": 0.799, "400 K": 0.888, "500 K": 0.945, "600 K": 0.983}}, "dielectric_response": {"method": "Perturbation theory in r²SCAN+rVV10 by our DFT code, on a shifted 2×2×2 mesh, with the ions' part from the harmonic modes at Γ. One soft mode can dominate that part in a cell.", "known_error": "These weren't themselves checked against measurements. In 356 oxide cells both constants were a median 2% above those of a method in VASP, whose static constant erred by about 25% against measured oxides. That one was 1.6 to 1.8 times too high for five of nine films with much La or Zr, and only 0.4 to 0.6 of the four highest measured constants, those of Nb₂O₅, SrTa₂O₆, LaLuO₃ and a bismuth borate.", "electronic_dielectric_constant": 2.23, "static_dielectric_constant": 4.03, "mean_born_charges_e": {"Al": 2.62, "B": 2.19, "N": -1.9, "O": -1.61, "Si": 3.2}}, "run_times": ["r²SCAN+rVV10 relaxation, perturbation theory with a field and Allen–Feldman sums in our DFT code (101 atoms): 474 s on 16 vCPUs (AMD EPYC)."]}